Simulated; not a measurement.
{"formula": "ZnTaO3", "space_group": "P-1", "property": "surface energy and band edges", "of": {"face": "(1 0 2)", "termination": "O, with O at 0.33 Å and Zn at 0.51 Å beneath it as cut"}, "method": {"name": "r²SCAN on a slab, with HSE06 for the band edges that are marked so", "program": "dft", "known_error": "In our tests on ten faces, ionisation energies were on average 0.4 eV off in HSE06 and 0.8 in r²SCAN, and up to 1.1 and 1.7 too low (MgO), and seven faces' affinities 0.3 and 0.4 eV off on average, and up to 0.9 and 1.2; the surface energy is untested."}, "notes": ["The cut breaks 4.7 Ta–O (2.00 Å) and 4.7 Zn–O (1.98 Å) bonds per nm², for the two new faces together.", "The slab is bare and stoichiometric. A learned potential (PET-OMat) chose its cut and starting positions, from which r²SCAN relaxed it, with its middle held. A reconstruction may have been missed.", "The values leave out spin–orbit coupling.", "The remaining notes are on the crystal's structure and ground state.", "The gap of an oxide of Zn, Cd, In or tetravalent Sn in r²SCAN is often half the real one."], "caution": "Some of these results are doubtful; see the notes after them.", "values": {"surface_energy_J_per_m2": 0.63, "ionisation_energy_eV": 5.83, "electron_affinity_eV": 3.73, "ionisation_energy_hse06_eV": 6.14, "electron_affinity_hse06_eV": 3.45, "gap_at_face_eV": 2.1, "tensile_surface_stress_averaged_over_directions_N_per_m": 2.3, "outer_atoms_move_out_from_slab_middle_A": {"O": -0.11}}, "structure": {"cell": {"a": 3.841, "b": 3.895, "c": 9.362, "alpha": 89.49, "beta": 78.11, "gamma": 87.16}, "sites": [["Zn", "2i", 0.223, 0.2854, 0.0046], ["Ta", "2i", 0.3246, 0.9655, 0.3519], ["O", "2i", 0.2027, 0.0055, 0.5926], ["O", "2i", 0.3285, 0.4876, 0.3537], ["O", "2i", 0.4244, 0.9919, 0.1449]], "relaxed_in": "r²SCAN", "starting_structure": "a calculated one from the Alexandria database", "slab": {"atoms": 60, "thickness_A": 19.5, "surface_cell": {"a": 3.89, "b": 10.82, "gamma": 91.6}}}, "ground_state": {"method": "r²SCAN", "program": "dft", "energy_above_hull_meV_per_atom": 122, "magnetic_order": "none"}, "notes_on_the_results": {"notes": ["Relaxing moves Zn atoms by up to 1.1 Å, so the values are of a face that has rearranged, and may no longer end as it was cut.", "The surface stress isn't converged with thickness: a thinner slab gives 1.9 N/m."]}, "run_times": {"this_property": ["The learned potential PET-OMat, first guess at the structure, which DFT may not use (10 atoms): 11 s on 4 vCPUs (AMD EPYC).", "The learned potential PET-OMat, screening and relaxations of candidate slabs, 3 runs (at most 128 atoms): from 79 s (1 face) to 7.9 min (13 faces) on 16 vCPUs (AMD EPYC), summing to 11 min.", "r²SCAN relaxation in a fixed cell (40 atoms, 10 k-points, cell with vacuum, 7 steps): 79 s on 4 vCPUs (Intel Xeon Platinum 8488C).", "r²SCAN single point, 2 runs: 14 s (10 atoms, 96 k-points) and 39 s (40 atoms, 12 k-points, cell with vacuum) on 4 vCPUs (Intel Xeon).", "r²SCAN relaxation in a fixed cell, 5 runs (cell with vacuum): from 9 s (20 atoms, 25 k-points, 4 steps) to 39 s (60 atoms, 10 k-points, 9 steps) on 16 vCPUs (AMD EPYC), summing to 2.2 min.", "r²SCAN single point, 6 runs (cell with vacuum): from 8 s (20 atoms, 36 k-points) to 28 s (60 atoms, 12 k-points) on 16 vCPUs (AMD EPYC), summing to 1.7 min.", "r²SCAN single point, 4 runs: from 9 s (10 atoms, 108 k-points) to 22 s (30 atoms, 8 k-points, cell with vacuum) on 4 vCPUs (AMD EPYC), summing to 55 s.", "r²SCAN single point with band energies, 3 runs (cell with vacuum): from 28 s (30 atoms, 36 k-points, bands at 56 k-points) to 59 s (60 atoms, 12 k-points, bands at 26 k-points) on 16 vCPUs (AMD EPYC), summing to 2.1 min.", "r²SCAN single point with band energies, 2 runs (10 atoms, bands at 1 k-point): 6 s (60 k-points) and 10 s (72 k-points) on 4 vCPUs (AMD EPYC).", "HSE06 single point with band energies (10 atoms, 72 k-points, bands at 5 k-points): 9 s on 16 vCPUs (AMD EPYC).", "HSE06 single point, 3 runs (cell with vacuum): from 32 s (20 atoms, 16 k-points) to 79 s (40 atoms, 8 k-points) on 16 vCPUs (AMD EPYC), summing to 2.7 min.", "Together these used 5.5 vCPU-hours.", "These runs were for 3 cuts of its faces together."]}}